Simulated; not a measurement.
{"formula": "C11H16N4O2S", "space_group": "P-1", "property": "Bader charges", "method": {"name": "r²SCAN+rVV10, with Bader's analysis of the density", "program": "our DFT code", "known_error": "In our tests on over 100 crystals, our DFT code's and VASP's mean charges of an element differed by 0.01 e in the median, and by about 0.3 e at most, in perchlorates, where our DFT code's match a calculation with all the electrons."}, "notes": ["Sites are numbered by element in the order of the structure's list, and are given only where an element's atoms differ by 0.05 e or more.", "A Bader charge is not an oxidation state: in a salt it's usually smaller, and in an alloy it also counts how the atoms share the space.", "Our own script averages the atoms' charges, and gives any maximum of the density on a bond between two like atoms of a non-metal or metalloid to those atoms.", "The remaining notes are on the crystal's structure and ground state.", "In a crystal of molecules, the gap in r²SCAN+rVV10 was typically 35 to 45% narrower than by G₀W₀ in our tests."], "structure": {"cell": {"a": 7.213, "b": 8.885, "c": 11.04, "alpha": 110.45, "beta": 95.23, "gamma": 107.71}, "sites": [["C", "2i", 0.0244, 0.1866, 0.236], ["C", "2i", 0.0423, 0.0875, 0.8743], ["C", "2i", 0.1053, 0.4971, 0.2931], ["C", "2i", 0.121, 0.3654, 0.3299], ["C", "2i", 0.1825, 0.6677, 0.3828], ["C", "2i", 0.2131, 0.4078, 0.4616], ["C", "2i", 0.2687, 0.4203, -0.0047], ["C", "2i", 0.2735, 0.707, 0.5121], ["C", "2i", 0.2895, 0.5788, 0.552], ["C", "2i", 0.3025, 0.1451, 0.6331], ["C", "2i", 0.3083, 0.314, 0.6289], ["H", "2i", 0.0291, 0.4622, 0.1925], ["H", "2i", 0.1702, 0.7679, 0.3516], ["H", "2i", 0.149, 0.0555, 0.61], ["H", "2i", 0.227, 0.3753, 0.6972], ["H", "2i", 0.2773, 0.551, 0.0127], ["H", "2i", 0.3275, 0.1353, 0.3606], ["H", "2i", 0.3174, 0.4107, 0.0877], ["H", "2i", 0.3293, 0.8387, 0.5848], ["H", "2i", 0.3615, 0.3839, 0.9265], ["H", "2i", 0.3896, 0.1306, 0.2177], ["H", "2i", 0.355, 0.6114, 0.6542], ["H", "2i", 0.3811, 0.0865, 0.5613], ["H", "2i", 0.3766, 0.1646, 0.731], ["H", "2i", 0.3539, 0.7991, 0.8754], ["H", "2i", 0.4618, 0.4041, 0.652], ["H", "2i", 0.4408, 0.178, 0.0403], ["O", "2i", 0.2141, 0.2751, 0.4951], ["O", "2i", 0.4605, 0.7518, 0.8758], ["N", "2i", 0.1026, 0.0589, 0.2147], ["N", "2i", 0.1575, 0.881, 0.8384], ["N", "2i", 0.1999, 0.054, 0.9093], ["N", "2i", 0.2925, 0.0653, 0.261], ["S", "2i", 0.012, 0.2842, 0.9187]], "relaxed_in": "r²SCAN+rVV10", "starting_structure": "a measured one from the Crystallography Open Database"}, "values": {"mean_charges_e": {"C": 0.24, "H": 0.18, "O": -1.22, "N": -0.81, "S": 0.21}, "charges_of_unlike_sites_e": {"C1": 1.03, "C2": 0.9, "C3": -0.03, "C4": 0.02, "C5": -0.03, "C6": 0.53, "C7": -0.14, "C8": -0.04, "C9": -0.03, "C10": -0.01, "C11": 0.44, "H1": 0.07, "H2": 0.07, "H3": 0.03, "H4": 0.05, "H5": 0.08, "H6": 0.43, "H7": 0.08, "H8": 0.05, "H9": 0.06, "H10": 0.47, "H11": 0.11, "H12": 0.01, "H13": 0.04, "H14": 0.62, "H15": 0.05, "H16": 0.61, "O1": -1.17, "O2": -1.27, "N1": -0.95, "N2": -0.77, "N3": -0.78, "N4": -0.73}, "mean_basin_volumes_Å3": {"C": 9.3, "H": 5.4, "O": 16.6, "N": 13.8, "S": 24.8}}, "ground_state": {"method": "r²SCAN+rVV10", "program": "our DFT code", "energy_above_hull_meV_per_atom": 229, "magnetic_order": "none"}, "notes_on_the_results": {"notes": ["The remaining notes are on the crystal's structure and ground state.", "Its volume ends 9% smaller than in the measured structure from which it began. The calculation leaves out thermal and zero-point expansion."]}, "run_times": {"this_property": ["Our DFT code, r²SCAN+rVV10 single point with Bader charges (68 atoms, 60 k-points): 40 s on 16 vCPUs (AMD EPYC)."]}}